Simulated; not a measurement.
{"film": "amorphous Ga–Zn oxide (Ga:Zn = 1:5)", "defect": "one H in an oxygen vacancy", "method": "Plane-wave PAW DFT in VASP 6.6.1, with the potentials In_d, Ga_d_GW, Zn, O and H, at 450 eV, in a periodic amorphous cell of about 72 metal atoms, made self-consistent at the one k-point (¼, ¼, ¼). Each run begins with a rough one in PBEsol, which in a charged cell gives a BRMIX warning, as it starts from neutral atoms. Every run is a single point at a structure that r²SCAN relaxed in our DFT code, in a cell that a learned potential had quenched. A defect's structure is a minimum from a search about one site. It needn't be the lowest there, nor its charge the stable one. The cell has one defect for about 100 O, and a uniform background cancels any charge. Its O are matched to the perfect film's by the least movement, which also names any vacant site, and a distance from the defect is from the nearest of that site and its H. r²SCAN and LAK are meta-GGAs, and HSE06 is a screened hybrid. A shift is a core electron's binding energy, as XPS sees it, less its element's mean in the perfect cell. An initial-state shift has no hole, and is that of the depth of r²SCAN's 1s level, for the metals too. A shift with the hole comes from the cost in total energy of taking an electron from one atom's O 1s, In 3d, Ga 2p or Zn 2p shell and out of the cell, while the valence electrons relax, without spin, and the atoms and the other core electrons are held. That cost less the 1s level's depth is set against its mean over eight O, or two atoms of that metal, drawn at random from the perfect cell, and the difference is added to the initial-state shift. A defect's cell is aligned with the perfect one on the levels of the half of the atoms that lie furthest from the defect. The atoms described are any hydroxyl's O, the nearest metal to any H on metal and, where electrons are trapped, the nearby metal or pair of metals whose spheres gain most s electrons in r²SCAN. Beside an H, those must also match the metals that hold the electrons in our DFT code. If that leaves no O or no metal, the most changed one is added, which is that within 4 Å whose 1s level the defect moves most, up or down. In, Ga and Zn count as bonded to O within 2.65, 2.35 and 2.5 Å, and to H within 2.45, 2.2 and 2.25, and H to O within 1.3.", "film's_making": "The film is modelled by 7 cubic, periodic and stoichiometric cells of 150 atoms, with no surface and no hydrogen of their own. A learned potential cooled each from a melt, at 30 K/ps from 1,900 to 700 K, at no pressure. Most compositions were cooled more slowly, but those like this one then tend to crystallise. 1 more of this film's cells was dropped for beginning to crystallise. r²SCAN relaxed the cells to zero pressure, though a cube keeps a shear stress of about 1 GPa, and aged them: it put a vacancy (neutral, and +2) or a proton at each O, or a hydride beside each metal atom, relaxed, undid that and relaxed again, and kept any form that was over 0.04 eV lower with no O–O or metal–metal bond. A wider search can still find lower ones. A sputtered or ALD film isn't made so, and its structure may differ.", "known_errors": "An initial-state shift can have the wrong sign beside a defect: in our first 450 or so defects, r²SCAN's hole added 0.4 to 1.0 eV at a hydroxyl, and took 0.3 to 1.0 eV from a metal with trapped electrons, 0.2 ± 0.1 from a hydride's metal and 0.1 ± 0.2 from an O beside a vacancy. Beside a charged defect that was alone, with no free carriers, the shifts would be roughly 0.2 eV higher for each positive charge and lower for each negative one, which can be 100% of them, and that isn't added. The few drawn atoms leave the zero of the shifts with a hole unsure by about 0.04 eV, or 8% of a shift of 0.5 eV. In five defects' cells, a cutoff of 600 eV or four k-points moved r²SCAN's shifts by at most 0.01 eV, or 2% of their mean size. Between gases, such shifts were within about 5% of those of PySCF with all electrons, though each metal had only two or three gases. No larger cell was tried, and no second code has repeated a film.", "lab_check": "Against hydroxyls' measured O 1s shifts in eight crystalline hydroxides and oxyhydroxides, r²SCAN's were 14% (0.16 eV) off on average, mostly too small, which passes our bar of 25%. LAK's and HSE06's were 12% off. In amorphous InGaZnO₄, ZnGa₂O₄ and ZnAl₂O₄, seven separations of O 1s from a metal's line, less the same in that metal's own oxide, were 92% (0.23 eV) off in r²SCAN, which misses that bar, though the sources themselves scatter by 0.1 to 0.3 eV. The shifts of metal–metal bonds in GaSe and InSe had the right sign and were 33% too small, but are too few for a test. No shift at a vacancy or a hydride was checked.", "series": "XPS shifts: single H atoms in oxygen vacancies in amorphous Ga–Zn oxide (Ga:Zn = 1:5)", "cell": {"name": "cell 6, site 100", "atoms_with_no_defect": "Ga12 Zn60 O78", "side_Å": 12.24, "film's_density_g/cm³": 5.27}, "charge": "+1", "hydrogen_is": "H on metal", "metals_about_the_vacant_site_in_the_perfect_film": "GaZn3", "atoms_within_4_Å_of_the_defect_or_described_below,_by_their_numbers_in_this_cell,_xyz_in_Å": "the vacant site: 0.16 -0.22 -0.25; H 149: 0.00 0.00 0.00; Ga 3: -1.44 -0.52 -0.58; Zn 22: 0.10 1.30 1.12; Zn 30: 1.57 -1.76 0.64; O 145: 2.33 -0.75 -0.77; Zn 51: 1.10 -1.06 -2.28; O 139: -1.07 -1.74 -1.91; O 130: 1.93 1.14 1.59; O 85: -2.42 0.93 -1.06; O 148: -2.46 -1.20 0.79; O 133: 0.13 -2.97 0.84; O 120: -0.40 3.04 0.35; O 121: -1.23 1.35 2.59; Zn 55: 3.38 0.50 0.45; Zn 40: -1.34 2.81 -1.47; Zn 43: -2.35 -0.36 2.62; Zn 25: -1.76 -3.02 1.05; O 84: 0.06 2.36 -2.80; O 111: 1.98 -1.47 2.72; O 140: 0.39 -0.43 -3.94; Ga 6: 1.97 0.33 3.22; Zn 63: -1.38 -1.08 -3.78", "atoms": [{"line": "O 1s of atom 139", "is": "the most changed O within 4 Å", "neighbours_(and_how_many_O_each_metal_has)": "Ga at 1.85 Å (3 O), Zn at 2.00 Å (4 O), Zn at 2.02 Å (4 O), Zn at 2.30 Å (4 O)", "from_the_defect_Å": 2.56, "in_the_perfect_film": "Ga at 1.81 Å (4 O), Zn at 1.90 Å (4 O), Zn at 1.92 Å (4 O)", "moved_from_there_Å": 0.55, "initial-state_shift_in_r²SCAN_eV": 0.56, "of_which_the_change_from_the_perfect_film_eV": 0.92, "shift_with_the_hole_eV": {"r²SCAN": 0.53, "LAK": 0.55, "HSE06": 0.57}}, {"line": "Ga 2p of atom 3", "is": "the nearest metal to an H on metal", "neighbours": "O at 1.82, 1.84 and 1.85 Å; H at 1.64 Å; nearest metal Zn at 2.89 Å", "from_the_defect_Å": 1.64, "in_the_perfect_film": "O at 1.81, 1.82, 1.84 and 1.85 Å; nearest metal Zn at 2.85 Å", "moved_from_there_Å": 0.2, "initial-state_shift_in_r²SCAN_eV": 0.35, "of_which_the_change_from_the_perfect_film_eV": 0.91, "shift_with_the_hole_eV": {"r²SCAN": 0.16, "LAK": 0.17, "HSE06": 0.17}}], "other_atoms_within_4_Å": {"columns": "the atom (and its neighbours), its distance from the defect in Å, its initial-state shift in r²SCAN, and the change in that from the perfect film, in eV", "rows": ["Zn 22 (3 O and 1 H, was 4 O) 1.72 0.68 0.81", "Zn 30 (4 O, was 5 O) 2.27 0.38 0.56", "O 145 (Zn4) 2.29 0.34 0.70", "Zn 51 (4 O) 2.39 0.45 0.31", "O 130 (GaZn2) 2.75 0.01 0.21", "O 85 (GaZn3) 2.80 -0.09 0.19", "O 148 (GaZn3) 2.85 0.13 0.24", "O 133 (GaZn2) 2.96 -0.30 0.20", "O 120 (Zn4) 3.09 0.50 0.14", "O 121 (GaZn3) 3.17 0.20 0.07", "Zn 55 (4 O) 3.38 -0.04 0.36", "Zn 40 (5 O) 3.45 -0.41 0.04", "Zn 43 (4 O) 3.54 0.25 0.08", "Zn 25 (4 O) 3.63 -0.18 0.03", "O 84 (GaZn2) 3.63 -0.08 0.10", "O 111 (GaZn3) 3.68 0.53 0.04", "O 140 (GaZn3, was GaZn2) 3.70 0.08 0.30", "Ga 6 (4 O) 3.79 -0.04 0.04", "Zn 63 (4 O) 3.94 0.04 0.34"]}, "initial-state_shifts_in_r²SCAN_of_the_cell's_77_O": {"mean_change_from_the_perfect_film_of_the_11_within_4_Å_eV": 0.28, "greatest_eV": {"here": 0.96, "at_the_same_sites_in_the_perfect_film": 0.97}, "number_over_+0.8_eV": {"here": 1, "at_the_same_sites_in_the_perfect_film": 1}}, "rough_addition_to_the_shifts_beside_the_defect_if_it_were_alone,_with_no_background_or_free_carriers,_as_a_point_charge_in_the_film's_calculated_static_permittivity_eV": 0.25, "mean_seconds_for_one_hole_on_16_vCPUs,_with_the_last_two_starting_from_r²SCAN's_orbitals": {"the start in PBEsol": 243, "r²SCAN": 288, "LAK": 432, "HSE06": 2610}, "run_times": ["r²SCAN ground state, with core levels and field gradients, in VASP, 2 runs (150 atoms): 366 to 452 s each on 16 vCPUs (AMD EPYC).", "single points with a core hole in r²SCAN, then LAK, then HSE06, in VASP, 2 runs (150 atoms): 3,237 to 3,913 s each on 16 vCPUs (AMD EPYC, Intel Xeon).", "LAK ground state, with core levels and field gradients, in VASP (150 atoms): 323 s on 16 vCPUs (Intel Xeon).", "HSE06 ground state, with core levels and field gradients, in VASP (150 atoms): 2,271 s on 16 vCPUs (Intel Xeon)."]}